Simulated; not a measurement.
{"conductor": "Al3Sc (L12)", "boundary": "Σ5 (210)[001] symmetric tilt boundary", "disorientation_deg": 36.9, "guest": "Ru in place of Sc", "series": ["The resistance that guests add to the Σ5 (210)[001] symmetric tilt boundary of Al3Sc (L12)", "The resistance that Ru adds to conductors' grain boundaries"], "method": "Landauer transmission at zero bias between two semi-infinite perfect crystals, from plane-wave PAW DFT in our DFT code, in r²SCAN, PBEsol and LAK (the meta-GGA of Lebeda, Aschebrock and Kümmel), all on one structure. The junction's potential comes from a slab of 106 atoms, with about 15 Å or more of each crystal, k-points that span 38 Å or more, a Gaussian smearing of 0.1 eV and no search for lower electronic states. Each crystal's potential comes from a bulk run of its own. The plane waves fade out smoothly around 450 eV in r²SCAN, 360 eV in PBEsol and 570 eV in LAK. The conductance per area, G, is averaged over the electrons' energies at 300 K, with the atoms at rest, and is summed over 1,096 inequivalent k-points in r²SCAN, which the program refined. With G₁ and G₂ the perfect crystals' ballistic conductances, the specific resistance is 1/G − (1/G₁ + 1/G₂)/2, a formula that takes the arriving electrons' directions to be randomised. 1 fΩ m² is 10⁻¹⁵ Ω m². Those sizes and methods are of the cell with 2.68 guests per nm². The clean boundary has the same cutoffs, in its own repeat.", "structure_found_by": "The clean boundary is flat, ordered and at 0 K. 1,721 trials on interatomic potentials, ranked by the learned potential PET-MAD, proposed its forms, at the crystal's own composition. r²SCAN relaxed the best in a periodic bicrystal, whose boundaries are about 13 Å apart, and this is the lowest that ended soundly, or the simplest that ties with it. It was then set between two perfect crystals at r²SCAN's lattice, which were held at the offset of that bicrystal's grains, and r²SCAN relaxed the 20 Å between them again, in a slab with about 7 Å or more of each. At 0.89 guests per nm², a learned potential proposed the guest's sites, r²SCAN relaxed 3 of them, and the lowest sound one was taken. Each denser cell starts from that site in a smaller repeat, with no new search, so it needn't be the lowest form at its coverage, and whether it would form wasn't calculated. Every cell was relaxed as a bicrystal with guests at one of its two boundaries, whose grains could part and slide, and then between perfect crystals as the clean one was. The guests are an ordered array, and not a random one. The dilute guest had no moment over 0.1 μB, so no cell has spin.", "tests": "On 15 ordered grain boundaries in 11 conductors, 25 Å of each crystal in the slab changed the resistance by at most 0.5%. Relaxing a region about 10 Å thicker around each of those boundaries changed its resistance by at most 2%. As a second code, SIESTA with TBtrans repeated 200 of our smaller ordered boundaries in PBEsol, on the same structures and by the same formula. Of those, 95 had a guest, and 183 were drawn at random. It gave no result on 2 more. Our DFT code's whole resistance differed from SIESTA's by a median 1.3%, and by at most 20%. In seven null tests, in which the guest was the host's own atom in a shaken supercell, the resistance came within 1.5% of the clean boundary's, and our margin for a real change is twice that. Without the refined run, what the guests add in the main method moved by a median 0.2% of the clean boundary's resistance, and by at most 3%, in 51 cells of 19 cases. A null test at copper's coherent twin was then 3.6% off, so without that run the margin is 7% at a boundary that reflects under a tenth.", "lab_check": "We found no usable measurement of what a known amount of an impurity adds to a boundary's resistance. On elemental metals' clean boundaries this method missed its lab check, as in earlier studies, since real polycrystals resisted up to several times as much.", "the_dilute_site": {"about": "In r²SCAN, PBEsol and RPBE, on r²SCAN's structures, scaled to each method's lattice, at a fixed length and at 0 K. A negative energy favours the boundary over the guest's lowest such site in the bulk. In 20 tests, twice the area moved such an energy by about 0.04 eV on average (3 to 6% of the mean size), and by 0.2 eV at most. The lab check above isn't of these energies.", "sort": "in place of Sc", "distance_from_the_boundary's_plane_A": 3.45, "segregation_energy_eV": {"r²SCAN": -0.73, "PBEsol": -0.68, "RPBE": -0.62}}, "by_coverage": [{"guests_per_nm2": 0.89, "guests'_spacing_along_their_rows_and_between_those_A": [9.1, 12.3], "doubts": ["Some of these results are doubtful; see the notes after them."], "results": {"r²SCAN": {"specific_resistance_fOhm_m2": 1.87, "conductance_per_fOhm_m2": 0.2772, "perfect_crystal's_ballistic_conductance_per_fOhm_m2": 0.576, "percent_of_channels_reflected": 51.9, "program's_estimate_of_the_k_sum's_error_in_the_conductance_percent": 0.9}, "PBEsol": {"specific_resistance_fOhm_m2": 1.82, "conductance_per_fOhm_m2": 0.2817, "perfect_crystal's_ballistic_conductance_per_fOhm_m2": 0.579, "percent_of_channels_reflected": 51.3, "program's_estimate_of_the_k_sum's_error_in_the_conductance_percent": 1.0}, "LAK": {"specific_resistance_fOhm_m2": 1.9, "conductance_per_fOhm_m2": 0.2748, "perfect_crystal's_ballistic_conductance_per_fOhm_m2": 0.574, "percent_of_channels_reflected": 52.2, "program's_estimate_of_the_k_sum's_error_in_the_conductance_percent": 1.0}}, "clean_boundary's_specific_resistance_fOhm_m2": {"r²SCAN": 1.54, "PBEsol": 1.48, "LAK": 1.56}, "added_resistance_fOhm_m2": {"r²SCAN": 0.33, "PBEsol": 0.34, "LAK": 0.34}, "added_as_percent_of_the_clean": {"r²SCAN": 22, "PBEsol": 23, "LAK": 22}, "agreement": "All 3 methods with a value have it raise the resistance, by 22% to 23%.", "in_r²SCAN": {"guest's_neighbours_within_1.25_times_its_shortest_bonds_A": {"Al": [2.49, 2.56, 2.56, 2.65, 2.77, 2.77, 2.82, 2.82, 2.87, 2.87]}, "widening_over_the_clean_boundary_A": 0.01, "grains'_slide_from_the_start_A": 0.04, "largest_change_in_a_distance_under_3.5_A_from_the_start_A": 0.03, "guest's_Bader_charge_e": "left out, as the program doubted its basins"}, "notes_on_the_results": {"doubts": ["In r²SCAN and PBEsol and LAK this cell or the clean one lacks the second, refined self-consistent run, so their difference is less sure.", "An atom moved by 0.3 Å in the last relaxation, so this form differs from the bicrystal's."]}}, {"guests_per_nm2": 2.68, "guests'_spacing_along_their_rows_and_between_those_A": [4.1, 9.1], "doubts": ["Some of these results are doubtful; see the notes after them."], "results": {"r²SCAN": {"specific_resistance_fOhm_m2": 1.95, "conductance_per_fOhm_m2": 0.271, "perfect_crystal's_ballistic_conductance_per_fOhm_m2": 0.576, "percent_of_channels_reflected": 52.9, "program's_estimate_of_the_k_sum's_error_in_the_conductance_percent": 0.6}, "PBEsol": {"specific_resistance_fOhm_m2": 1.93, "conductance_per_fOhm_m2": 0.2732, "perfect_crystal's_ballistic_conductance_per_fOhm_m2": 0.579, "percent_of_channels_reflected": 52.8, "program's_estimate_of_the_k_sum's_error_in_the_conductance_percent": 0.5}, "LAK": {"specific_resistance_fOhm_m2": 1.99, "conductance_per_fOhm_m2": 0.2681, "perfect_crystal's_ballistic_conductance_per_fOhm_m2": 0.574, "percent_of_channels_reflected": 53.3, "program's_estimate_of_the_k_sum's_error_in_the_conductance_percent": 0.7}}, "clean_boundary's_specific_resistance_fOhm_m2": {"r²SCAN": 1.54, "PBEsol": 1.48, "LAK": 1.56}, "added_resistance_fOhm_m2": {"r²SCAN": 0.42, "PBEsol": 0.45, "LAK": 0.43}, "added_as_percent_of_the_clean": {"r²SCAN": 27, "PBEsol": 31, "LAK": 27}, "agreement": "All 3 methods with a value have it raise the resistance, by 27% to 31%.", "in_r²SCAN": {"guest's_neighbours_within_1.25_times_its_shortest_bonds_A": {"Al": [2.46, 2.63, 2.63, 2.63, 2.64, 2.64, 2.79, 2.79, 2.88, 3.18, 3.18]}, "widening_over_the_clean_boundary_A": -0.05, "grains'_slide_from_the_start_A": 0.35, "largest_change_in_a_distance_under_3.5_A_from_the_start_A": 0.35, "guest's_Bader_charge_e": "left out, as the program doubted its basins"}, "notes_on_the_results": {"doubts": ["In r²SCAN and PBEsol and LAK this cell or the clean one lacks the second, refined self-consistent run, so their difference is less sure."]}}], "the_boundary": {"about": "In r²SCAN, for the clean boundary in the periodic bicrystal. A bond joins unlike atoms within 3.61 Å. An atom is disturbed if its neighbours lie, as a root mean square, over a tenth of the shortest bond from their places in either grain.", "lattice_constants_A": [4.087, 4.087, 4.087], "energy_J_m2": 0.9, "excess_volume_A3_per_A2": 0.41, "repeat's_area_A2": 37.3, "the_boundary's_plane_is": "a glide plane", "disturbed_atoms_per_nm2": 26.8, "net_bonds_missing_per_nm2": 0.0, "shortest_distances_A": {"bicrystal": {"Al–Al": 2.56, "Al–Sc": 2.85, "Sc–Sc": 4.0}, "bulk": {"Al–Al": 2.89, "Al–Sc": 2.89, "Sc–Sc": 4.09}}}, "structure_at_2.68_guests_per_nm2": {"guest's_place_among_the_atoms_between_counted_from_0": 14, "repeat_in_the_plane_A": [[4.0866, 0.0, 0.0], [0.0, 9.1379, 0.0]], "lower_crystal": {"fills_the_heights_below_A": 3.407, "vectors_A": [[4.0866, 0.0, 0.0], [0.0, 9.1379, 0.0], [0.0, -3.6552, 1.8276]], "atoms_A": [["Sc", 0.0, 6.91, 6.606], ["Al", 2.043, 5.083, 7.52], ["Al", 2.043, 7.824, 8.433], ["Al", 0.0, 5.997, 9.347]]}, "atoms_between_A": [["Al", 0.0, 7.814, 3.868], ["Al", 2.043, 3.262, 3.878], ["Al", 2.043, 5.995, 4.797], ["Sc", 0.0, 1.431, 4.77], ["Al", 0.0, 4.183, 5.721], ["Al", 2.043, 8.733, 5.685], ["Al", 2.043, 2.35, 6.602], ["Sc", 0.0, 6.906, 6.623], ["Al", 0.0, 0.52, 7.443], ["Al", 2.043, 5.111, 7.613], ["Sc", 0.0, 3.237, 8.452], ["Al", 2.043, 7.839, 8.502], ["Al", 2.043, 1.332, 9.263], ["Al", 0.0, 6.031, 9.441], ["Ru", 0.0, 8.887, 9.778], ["Al", 2.043, 4.019, 10.337], ["Al", 2.043, 6.754, 10.952], ["Al", 0.0, 1.997, 11.146], ["Al", 2.043, 0.151, 11.631], ["Sc", 0.0, 4.898, 12.309], ["Al", 2.043, 2.631, 12.858], ["Al", 2.043, 7.339, 13.442], ["Sc", 0.0, 0.445, 13.969], ["Al", 2.043, 4.79, 14.4], ["Al", 0.0, 6.574, 15.054], ["Al", 2.043, 1.948, 15.366], ["Al", 2.043, 8.407, 15.99], ["Sc", 0.0, 3.825, 16.122], ["Al", 0.0, 1.052, 16.953], ["Al", 2.043, 5.66, 17.006], ["Sc", 0.0, 7.464, 17.882], ["Al", 2.043, 2.912, 17.947], ["Al", 2.043, 0.157, 18.798], ["Al", 0.0, 4.734, 18.829], ["Sc", 0.0, 1.973, 19.73], ["Al", 2.043, 6.567, 19.733], ["Al", 0.0, 8.38, 20.636], ["Al", 2.043, 3.805, 20.664], ["Al", 2.043, 1.06, 21.56], ["Sc", 0.0, 5.639, 21.566], ["Al", 0.0, 2.887, 22.478], ["Al", 2.043, 7.464, 22.466]], "upper_crystal": {"fills_the_heights_above_A": 22.937, "vectors_A": [[-4.0866, 0.0, 0.0], [0.0, -9.1379, 0.0], [0.0, 3.6552, 1.8276]], "atoms_A": [["Sc", 4.087, 7.457, 17.911], ["Al", 2.043, 9.284, 18.825], ["Al", 2.043, 6.543, 19.739], ["Al", 4.087, 8.371, 20.653]]}}, "run_times": ["r²SCAN relaxation between two leads, in our DFT code (74 atoms): 8 s on one H200.", "r²SCAN relaxation of a bicrystal and its third vector, in our DFT code (168 atoms): 228 s on 32 vCPUs (Intel Xeon).", "r²SCAN relaxation of a bicrystal and its third vector, in our DFT code (168 atoms): 9 s on one H200.", "r²SCAN relaxation between two leads, in our DFT code (222 atoms): 248 s on 32 vCPUs (AMD EPYC).", "r²SCAN transmission in our DFT code, 2 runs (106 to 318 atoms): 111 to 382 s each on one H100.", "PBEsol transmission in our DFT code, 2 runs (106 to 318 atoms): 89 to 286 s each on one H100.", "LAK transmission in our DFT code, 2 runs (106 to 318 atoms): 104 to 458 s each on one H100.", "r²SCAN transmission in our DFT code (106 atoms): 1,818 s on 32 vCPUs (Intel Xeon).", "PBEsol transmission in our DFT code (106 atoms): 292 s on 32 vCPUs (AMD EPYC).", "LAK transmission in our DFT code (106 atoms): 768 s on 32 vCPUs (AMD EPYC).", "r²SCAN relaxation of a bicrystal and its third vector, in our DFT code, 2 runs (56 atoms): 24 to 45 s each on 16 vCPUs (AMD EPYC).", "r²SCAN relaxation between two leads, in our DFT code (74 atoms): 14 s on one H100."]}